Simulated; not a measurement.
{"formula": "ZrCoSn", "space_group": "P-62m", "property": "phonon-limited electrical resistivity", "method": {"name": "An attempt at harmonic phonons and their coupling to the electrons by linear response in r²SCAN, without spin–orbit coupling", "program": "dft", "known_error": "In our tests, several metals that have been made had an imaginary phonon in PBEsol, and of the 48 that didn't, three had one in r²SCAN."}, "notes": ["The run wasn't on the structure given, but on the one to which it relaxes again in r²SCAN without moments.", "The remaining notes are on the crystal's structure and ground state.", "r²SCAN puts the magnetic metals Cr, Fe and Co too low in energy beside many of their compounds, so one that has been made can seem unstable, most of all where that element is among its competing phases.", "r²SCAN can give a metal moments that are too large, or that the real one lacks, and can choose the wrong order."], "values": {"resistivity_300K_microohm_cm": null}, "structure": {"cell": {"a": 7.137, "c": 3.598}, "sites": [["Zr", "3f", 0.3945, 0, 0], ["Co", "1a", 0, 0, 0], ["Co", "2d", "1/3", "2/3", 0.5], ["Sn", "3g", 0.736, 0, 0.5]], "relaxed_in": "r²SCAN", "starting_structure": "a measured one from the Crystallography Open Database"}, "ground_state": {"method": "r²SCAN", "program": "dft", "energy_above_hull_meV_per_atom": 20, "magnetic_order": "antiferromagnetic"}, "notes_on_the_results": {"notes": ["No value is given. The ground state has moments, which a run in PBEsol didn't keep, and this calculation is of the crystal without them.", "In r²SCAN it has an imaginary harmonic phonon, of 15.0i meV at q = (0, 0, 0.5) in the reciprocal axes of the cell that is given. The crystal may distort, or be held by its atoms' own motion, or the functional may be wrong. In that phonon, Co has 94% of the atoms' mean square displacement. That displacement is 94% along c. Of the mean square motion between Co and its nearest neighbours (Zr and Sn), 15% is along the bonds and the rest across them."]}, "run_times": {"this_property": ["r²SCAN single point, 2 runs (9 atoms): 5 s (112 k-points) and 16 s (686 k-points) on 4 vCPUs (AMD EPYC).", "r²SCAN relaxation (9 atoms, 297 k-points, 6 steps): 21 s on 4 vCPUs (AMD EPYC).", "r²SCAN DFPT electron–phonon coupling with its ground state, Boltzmann resistivity and Eliashberg equations, stopped early after an imaginary phonon (9 atoms, 128 k-points, 16-point q-mesh): 2.0 min on 60 vCPUs (AMD EPYC).", "Together these used 2.0 vCPU-hours."]}}